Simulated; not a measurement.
{"film": "amorphous InGaZnO₄ of low density (4.75 g/cm³)", "atoms_in_a_cell": {"In": 24, "Ga": 24, "Zn": 24, "O": 96}, "method": "Plane-wave PAW calculations in our DFT code, on periodic amorphous cells of about 72 metal atoms, which a learned potential quenched and r²SCAN relaxed. The other methods are single points there, and the nuclei are at rest. DD-PBE0 has 1/ε∞ of exact exchange, and HISS is a double range-separated hybrid. DD-RSH-CAM has Thomas and Fermi's range here, counting the d shells, which isn't fitted to ε(q) as the published method's is. In the gaps that share is 0.337 and that range 1.24 Å⁻¹, while for ε∞ DD-PBE0's share is 1.11 over r²SCAN's ε∞ of the cell. The structures are from the one k-point (¼, ¼, ¼), and the levels and masses from a 2×2×2 mesh that includes Γ. Permittivities are by perturbation theory, with the field on a shifted 2×2×2 mesh. The middle of the smooth cutoff is at 540 eV, or 510 in the hybrids and 570 in TASK, and the ageing's trials were at 330.", "film's_making": "The film is modelled by 8 cubic, periodic and stoichiometric cells of 168 atoms, with no surface and no hydrogen of their own. A learned potential cooled each from a melt, at 10 K/ps from 1,900 to 700 K, in a swollen box that it then released, which left it less dense, with wider voids. r²SCAN relaxed the cells to zero pressure, though a cube keeps a shear stress of about 1 GPa, and aged them: it put a vacancy (neutral, and +2) or a proton at each O, or a hydride beside each metal atom, relaxed, undid that and relaxed again, and kept any form that was over 0.04 eV lower with no O–O or metal–metal bond. A wider search can still find lower ones. A sputtered or ALD film isn't made so, and its structure may differ.", "definitions": "The gap is from the highest filled level to the lowest empty one. The former is a localised tail state, so it isn't a Tauc gap. An edge's zero is the electrostatic potential within 0.5 Å of the O nuclei, less the free atom's, as a mean. It depends on the PAW datasets, so only changes between films in one method mean anything. Those aren't band offsets, since the zero moves with O's neighbours, as a core level does. The mass is the mean of three at the conduction band's minimum, with no carriers. The ions' part is harmonic and at fixed strain, and one soft mode can raise it greatly, so a film's is its cells' median. A metal atom is bonded to each O within 2.65 Å for In, 2.4 for Ga and 2.5 for Zn. The number of atoms that a state is spread over is the inverse of the sum of their shares' squares. Bragg strength is the mean of the three largest |⟨exp(ik·r)⟩|², and crystal-like atoms are counted by Steinhardt's q₆, each for the more ordered of the cations and the anions. A cell that passed 0.35 or 25% was dropped.", "known_errors": "In one cell of InGaZnO₄, Γ alone gave gaps within 0.05 eV (1.1%) of this mesh's in r²SCAN, TASK, HSE06, PBE0, DD-RSH-CAM and G₀W₀, and finer meshes raised r²SCAN's ε∞ by 0.4%. G₀W₀'s gap there, at Γ, was 21% wider from HSE06 than from r²SCAN. Before any ageing, eight cells of InGaZnO₄ that were three times as large had mean gaps at Γ 11 ± 4% narrower in r²SCAN and 7 ± 2% in HSE06 than eight of this size (with standard errors). So the gap isn't converged in size, probably since a larger cell holds a deeper tail state. In r²SCAN those cells were 1.3 ± 0.8% denser, and their mean bonds 0.1 to 0.2% longer. For ten cells drawn at random across the films, r²SCAN in VASP (at 600 eV, with its own PAW datasets) gave gaps at Γ 1.2 to 2.7% narrower than our DFT code's, and pressures of 0.8 to 1.1 GPa, which our DFT code's stiffnesses turn into 0.8 to 1.2% more volume. With harder datasets, at 750 eV and Γ alone, one of them had −0.6 GPa.", "lab_check": "Against measured films, r²SCAN's densities of InGaZnO₄, In₂O₃ and Ga₂O₃ were 2.3% off and the peaks of six bond lengths 0.9% (root mean squares), within our bars of 5 and 2%. Ten measured gaps, of eight compositions from In:Ga:Zn 1:0:1 to Ga₂O₃, were compared with the nearest of ours. On average HSE06's were 21% too narrow, which misses our bar of 15%, r²SCAN's 56%, TASK's 25% and those of G₀W₀ on r²SCAN 6%, while HISS's were 8% too wide, DD-PBE0's 9% and DD-RSH-CAM's 34%. A measured gap is an extrapolated onset, which leaves out the tail states that set these. HSE06's changes with composition were off by 18% of the measured changes (0.14 eV), within our bar of 50%. With no bar set, for InGaZnO₄ and Ga₂O₃ the root of DD-PBE0's ε∞ was 3 to 5% under the refractive index at 620 to 980 nm, and that ε∞ with the ions' part was 1 and 10% over the static permittivity. The masses and edges weren't checked.", "cell": 8, "structure_in_r²SCAN": {"cube's_side_Å": 13.9776, "positions_Å": ["In 8.340 9.467 1.477", "In 11.203 9.791 8.174", "In 8.966 7.995 6.601", "In 10.847 8.597 4.103", "In 4.695 11.175 5.375", "In 1.114 1.186 9.676", "In 12.579 1.691 7.813", "In 0.272 11.052 12.494", "In 5.247 7.472 1.362", "In 7.668 4.439 6.912", "In 0.818 12.095 1.645", "In 6.393 0.780 11.974", "In 5.887 4.074 0.026", "In 13.047 6.267 3.079", "In 12.482 12.589 10.124", "In 0.571 4.397 0.219", "In 12.095 4.578 9.818", "In 13.645 8.166 13.769", "In 6.785 1.446 8.065", "In 13.007 2.673 4.511", "In 9.939 5.062 4.289", "In 2.865 2.355 12.174", "In 11.611 11.049 1.153", "In 13.894 7.544 6.593", "Ga 12.891 1.694 1.616", "Ga 4.627 2.399 2.834", "Ga 0.908 0.266 13.322", "Ga 3.158 10.000 2.491", "Ga 9.949 6.332 8.676", "Ga 11.819 13.583 13.311", "Ga 1.748 4.212 3.298", "Ga 8.533 3.054 12.967", "Ga 12.584 11.623 3.906", "Ga 0.890 4.563 8.513", "Ga 2.516 9.539 8.107", "Ga 7.722 10.189 4.657", "Ga 8.909 5.576 0.956", "Ga 4.124 0.742 9.401", "Ga 11.600 2.697 12.846", "Ga 3.502 5.600 13.045", "Ga 10.637 7.806 0.828", "Ga 7.351 12.813 6.729", "Ga 9.521 3.239 9.704", "Ga 2.120 11.923 9.478", "Ga 6.002 11.003 2.020", "Ga 2.023 7.012 1.750", "Ga 3.986 6.029 4.164", "Ga 9.924 13.349 8.344", "Zn 10.879 3.569 1.510", "Zn 1.980 4.498 6.094", "Zn 9.998 2.439 6.667", "Zn 6.780 4.754 3.278", "Zn 3.973 0.601 0.314", "Zn 0.967 5.513 11.558", "Zn 11.838 5.714 13.062", "Zn 3.978 3.170 8.224", "Zn 8.590 12.662 13.971", "Zn 12.303 4.993 6.437", "Zn 3.283 8.554 5.617", "Zn 0.390 10.491 6.458", "Zn 2.018 8.117 11.133", "Zn 9.631 0.495 11.398", "Zn 11.809 13.903 5.657", "Zn 6.269 7.127 5.145", "Zn 4.870 11.054 8.385", "Zn 3.851 13.159 2.998", "Zn 5.168 3.694 5.655", "Zn 10.163 11.411 5.875", "Zn 1.879 1.329 2.223", "Zn 0.017 9.851 9.396", "Zn 4.931 0.602 5.692", "Zn 0.020 9.275 3.368", "O 0.807 3.790 4.807", "O 3.131 2.248 9.965", "O 11.547 2.334 2.763", "O 9.890 8.195 8.532", "O 4.197 3.889 12.805", "O 9.093 3.698 5.576", "O 9.860 5.061 9.995", "O 9.894 6.959 5.053", "O 0.290 7.654 1.818", "O 8.279 11.609 5.707", "O 4.658 0.723 2.020", "O 4.484 1.277 7.656", "O 11.832 4.212 11.866", "O 0.048 5.397 9.896", "O 2.139 1.381 0.178", "O 2.642 13.646 9.348", "O 13.122 9.214 7.526", "O 2.603 4.425 7.902", "O 4.037 9.806 7.051", "O 8.427 6.194 7.617", "O 8.632 4.889 2.665", "O 1.378 10.227 2.284", "O 2.723 6.452 11.626", "O 0.039 10.894 4.715", "O 2.334 6.096 3.338", "O 2.052 13.449 2.477", "O 0.913 9.052 12.351", "O 11.257 2.759 9.228", "O 0.255 5.526 6.953", "O 6.858 2.350 13.219", "O 8.108 13.494 8.284", "O 5.155 6.141 13.821", "O 12.036 4.917 4.389", "O 8.791 7.405 0.904", "O 10.523 12.672 0.269", "O 10.443 9.482 6.052", "O 13.237 0.358 0.331", "O 3.573 9.845 4.246", "O 2.348 5.714 0.514", "O 7.243 8.680 5.671", "O 1.430 3.845 12.428", "O 12.252 10.523 9.813", "O 3.356 8.312 1.660", "O 6.599 5.152 5.204", "O 10.678 11.791 7.708", "O 1.159 1.019 11.700", "O 11.657 7.619 13.332", "O 6.823 0.506 6.199", "O 5.863 3.504 7.508", "O 12.664 12.434 12.192", "O 1.396 11.088 7.955", "O 5.895 0.817 9.941", "O 10.726 5.295 0.710", "O 1.626 8.705 6.543", "O 10.537 13.461 10.043", "O 11.323 7.317 2.477", "O 11.380 1.004 12.217", "O 3.540 4.441 4.938", "O 10.041 2.686 13.904", "O 5.762 3.648 2.062", "O 10.653 0.651 7.139", "O 11.857 3.143 6.384", "O 2.865 2.991 2.513", "O 4.401 7.083 5.574", "O 3.530 10.728 9.590", "O 13.283 7.778 4.576", "O 12.021 10.019 3.085", "O 4.156 13.063 4.862", "O 7.561 11.509 1.133", "O 8.976 9.581 3.472", "O 0.250 4.727 2.235", "O 13.817 6.086 13.123", "O 7.917 4.705 13.661", "O 13.409 0.130 9.015", "O 12.802 3.055 0.282", "O 13.268 10.250 0.212", "O 11.636 5.830 8.066", "O 5.104 2.152 4.557", "O 12.852 12.426 2.270", "O 0.164 1.818 2.881", "O 4.378 0.726 12.473", "O 5.525 6.429 3.135", "O 13.270 1.004 5.844", "O 0.669 11.606 10.516", "O 1.330 12.474 13.620", "O 5.845 11.818 7.064", "O 1.544 8.636 9.392", "O 8.128 13.705 12.440", "O 10.208 9.638 0.701", "O 8.871 2.407 11.213", "O 11.207 12.471 4.704", "O 4.236 11.422 1.883", "O 6.285 9.203 1.491", "O 6.251 10.929 3.869", "O 0.226 2.829 8.662", "O 8.498 2.800 8.200"], "greatest_shear_stress_from_being_held_cubic_GPa": 0.9}, "network_in_r²SCAN": {"percent_of_atoms_by_their_number_of_bonds": {"In": {"4": 21, "5": 58, "6": 21}, "Ga": {"4": 96, "5": 4}, "Zn": {"3": 21, "4": 71, "5": 8}, "O": {"3": 77, "4": 23}}, "bonds'_quartiles_Å": {"In–O": [2.084, 2.12, 2.185], "Ga–O": [1.829, 1.854, 1.884], "Zn–O": [1.902, 1.952, 2.044]}, "percent_of_linked_polyhedra_that_share": {"a corner": 82, "an edge": 18, "a face": 0}, "radius_of_a_cell's_widest_void_to_the_nuclei_Å": 4.1, "Bragg_strength": 0.14, "percent_of_crystal-like_atoms": 2, "mean_Bader_charges_e": {"In": 1.94, "Ga": 1.93, "Zn": 1.3, "O": -1.29}}, "edge_states_in_HSE06": {"highest_filled": {"atoms_that_it_is_spread_over": 5, "percent_on": {"In": 2, "Ga": 1, "Zn": 10, "O": 88}}, "lowest_empty": {"atoms_that_it_is_spread_over": 143, "percent_on": {"In": 22, "Ga": 11, "Zn": 14, "O": 52}}}, "warnings_on_these_values": ["permittivities: soft_polar_mode"], "values": {"gap, in eV": {"r²SCAN": 1.48, "TASK": 2.46, "HSE06": 2.58, "HISS": 3.45, "DD-PBE0": 4.12, "DD-RSH-CAM": 4.84, "G₀W₀ on r²SCAN": 3.13}, "valence edge against a reference at the O atoms, in eV": {"r²SCAN": -10.11, "TASK": -10.57, "HSE06": -10.93, "HISS": -11.95, "DD-PBE0": -11.97, "DD-RSH-CAM": -12.75}, "conduction edge against a reference at the O atoms, in eV": {"r²SCAN": -8.63, "TASK": -8.11, "HSE06": -8.35, "HISS": -8.49, "DD-PBE0": -7.85, "DD-RSH-CAM": -7.9}, "electron's effective mass, in m₀": {"r²SCAN": 0.32, "TASK": 0.387, "HSE06": 0.34}, "optical permittivity ε∞": {"r²SCAN": 3.29, "DD-PBE0": 2.88}, "ions' part of the static permittivity": {"r²SCAN": 4.7}, "density, in g/cm³": {"r²SCAN": 4.58}, "mean In–O bond, in Å": {"r²SCAN": 2.146}, "mean Ga–O bond, in Å": {"r²SCAN": 1.859}, "mean Zn–O bond, in Å": {"r²SCAN": 1.982}, "mean number of bonds of In": {"r²SCAN": 5.0}, "mean number of bonds of Ga": {"r²SCAN": 4.04}, "mean number of bonds of Zn": {"r²SCAN": 3.88}, "mean number of bonds of O": {"r²SCAN": 3.23}}, "ageing_in_r²SCAN": {"trials": 496, "of_which_lowered_the_cell": 5, "lower_forms_taken": 4, "each_cell's_fall_in_energy_eV": [0.53], "like_trials_afterwards_at_random_sites": 24, "falls_of_over_0.04_eV_in_those": []}, "note_on_the_runs": "A run of the ageing, or of its test, holds dozens to hundreds of relaxations, of which only the longest gives the steps and atoms below. A figure in a warning there is one run's.", "run_times": ["anneals by molecular dynamics, and relaxations with a learned potential, and not DFT, 7 runs (168 atoms): 103 to 1,117 s each on one shared H100.", "r²SCAN relaxation of the atoms and the volume, in our DFT code, 2 runs (168 atoms): 13 s each on one H200.", "r²SCAN relaxations that age the cell, in our DFT code, 2 runs (167 to 169 atoms): 894 to 1,211 s each on one H200.", "permittivities by perturbation theory, in r²SCAN and then DD-PBE0, in our DFT code (168 atoms): 220 s on one H200.", "single points in r²SCAN, TASK, HSE06, HISS, DD-PBE0, DD-RSH-CAM, with the search for lower states, in our DFT code (168 atoms): 241 s on one H200.", "G₀W₀ on r²SCAN, in our DFT code (168 atoms): 49 s on one H200.", "effective masses by perturbation theory, in r²SCAN, TASK and HSE06, in our DFT code (168 atoms): 26 s on one H200.", "r²SCAN relaxations that test the cell's ageing, in our DFT code (167 atoms): 137 s on one H200."]}